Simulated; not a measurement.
{"title": "Selective deposition: a molecule's loss from a full layer of Et₂S [diethyl sulfide] on bare Ru(0001), by H₂ [hydrogen]", "notation": "A star marks what is bound to the surface. Where an atom or a bond is called the face's, it may be the layer's.", "scope": "Only a few sorts of loss were searched, and “the by-product” is whatever leaves the layer. The co-reactant has to react within the layer. Any that splits elsewhere on the metal and diffuses in is left out. No other isomer of what leaves was searched.", "series": [{"series": "Selective deposition: a molecule's loss from a layer of Et₂S [diethyl sulfide] on each surface, by H₂ [hydrogen]", "what_changes": "the surface"}, {"series": "Selective deposition: a molecule's loss from a layer of each inhibitor on bare Ru(0001), by H₂ [hydrogen]", "what_changes": "the inhibitor"}, {"series": "Selective deposition: a molecule's loss from a layer of Et₂S [diethyl sulfide] on bare Ru(0001), by each co-reactant", "what_changes": "the co-reactant"}], "method": {"slab": "The slab was cut from the bulk crystal, with 4 atomic layers. The lowest 2 are held at the bulk's places. Its pattern was then repeated in a wider cell. It carries a layer of C₂H₅S and C₂H₅ from Et₂S, held by S–Ru bonds (Et₂S → C₂H₅S* + C₂H₅*), with 4 in the cell, or 2.5 per nm². Learned potentials proposed that packing, and it's full by our own criterion. For each sort of loss up to three molecules were tried, from the half that the potential finds better held (or the nearest pairs, for a disulfide), and the easiest is given. A weaker one may go sooner, and the last ones later. For this record DFT relaxed all but the 50 held atoms of the slab's 160 (Ru₁₀₀C₁₆H₄₀S₄), in a periodic cell of 13.49 by 13.49 Å at 120° (1.57 nm²) that is 27.5 Å high.", "dft": "Plane-wave PAW DFT, with a cutoff of 510 eV (around which the plane waves fade out), a 2×2 mesh of k-points shifted from Γ by 0.5 and 0.5 of a step, Gaussian smearing of 0.2 eV and a dipole correction. Each gas is one molecule in a box, at the same cutoff. Structures were converged on r²SCAN+rVV10's own forces, to 0.03 eV/Å unless a doubt says otherwise, by our optimiser, in which a learned potential only chooses the next point. Each energy is then a single point with a search for lower electronic states, magnetic ones included. The values in optB88-vdW, rev-vdW-DF2 and RPBE are such single points on r²SCAN+rVV10's structures, and not those methods' own minima or saddles. RPBE has no dispersion term, so can put a state that dispersion binds, as it does a large adsorbed molecule, far too high.", "search_for_poses": "The bound state is the lowest unreacted one that the searches for reactions met, so only places near the reacting sites were tried.", "search_for_reactions": "The sorts of reaction were chosen by rule, from the molecule's groups and the face's sites. Each was searched with the potential PET-MAD (PET-MAD-S 1.6, learned from r²SCAN without spin), with D3(BJ) added, from many docked starts at a few sites of each kind, by climbing from half-made bonds and by driving them. DFT followed the likeliest paths of the likeliest sorts, going by their tops and by how firmly their products are held. A product is its own path's, and a lower one may lie at another site. A saddle has a negative curvature in DFT, and was followed down on both sides. No barrier was searched for between the gas, the bound state and a path's own start. A lower path, or another reaction altogether, may exist.", "warnings": "The optimiser's points go through the program's interface for dynamics, which can warn of a trajectory's energy whenever the search jumps to an unrelated structure. A real change of electronic state at a given structure shows against its single point, and is then listed as a doubt.", "states": "All of these are r²SCAN+rVV10's, unless a key names another method. An atom's number is its place in the cell, and a bonded neighbour is any atom within about 1.3 times the sum of the covalent radii, which at a saddle can be a mere contact. Energies count from the surface before the step, with any arriving gas far away. An imaginary wavenumber is from DFT's curvature along a direction that the optimiser's model gave, so its size is a lower limit. Where a molecule has no bound empty level, its LUMO is a state of its box. A d band's centre is taken from 10 eV below the Fermi level to 5 eV above. The dipole is the whole cell's, and is positive where its positive end is on top. Lists of vibrations hold the other atoms still, and so can give a smaller imaginary one. Positions are those of the molecule and the atoms that hold it, with the vacuum along +z."}, "known_errors": ["This method's transition states missed our check against measurements: r²SCAN+rVV10 put 18 of 19, mostly of small molecules on silicon and metals, lower against the gas than experiments do, and was off by 0.38 eV on average (76% of their mean size, or 3.7 decades in a rate at 250 °C), and rev-vdW-DF2 by 0.30 eV (59%). A second check judged r²SCAN+rVV10's mean errors by pass marks that we fixed beforehand. Its measurements are mostly of small molecules, and its desorptions mostly of weakly bound ones, near 200 K. The 55 free-energy barriers to desorption from metals were 22% off, mostly too high, which passes, but is no better than guessing one value for all (rev-vdW-DF2 was 30% off, mostly too low, and misses). Without Au and Ag r²SCAN+rVV10's error is 32%, which would miss. The 31 on bare oxides and graphite were 18% off, which passes (rev-vdW-DF2 was 29% off, and misses). The 20 prefactors of desorption were 1.5 decades off, mostly too high, which only just passes, but is no better than guessing one value for all. The 16 free-energy barriers to a first reaction on metals were 26% off, mostly too low, which misses (rev-vdW-DF2 was 26% off, mostly too low, and misses). The 14 free-energy barriers to a layer's decomposition on metals were 51% off, mostly too high, which misses, and is no better than guessing one value for all (rev-vdW-DF2 was 50% off, and misses). The worst was four times too high, in a perfect layer that left its fragments no free site, and 3 more layers gave no value. The 10 chances that a precursor reacts at a collision were 4.2 decades off, too high in 8, which misses, and is no better than guessing one value for all (rev-vdW-DF2 was 4.0 decades off, too high in 8, and misses). About half of those references are our estimates from the dose that saturates a face, whereas the calculation is for its best site. The 12 chances that H₂ or CH₄ reacts at a collision with a metal were 1.6 decades off, too high in 12, which passes (rev-vdW-DF2 was 1.0 decades off, too high in 10, and passes). The 43 full layers' densities were 27% off, which misses. On metals the outcome was right for 42 of 43 molecules that react on heating, and 18 of 27 that leave whole, which misses. Another 5 of its slowest cases hadn't ended. No rate was checked for a precursor of Mo, Ru or Hf, on a native oxide, or for any precursor on a layer.", "Outside the rates, energies are electronic ones, extrapolated to no smearing, with no zero-point, thermal or entropy terms and no spin–orbit coupling. They hold for this slab and coverage, and the slab's size wasn't varied for this case.", "The layer is one small, perfect patch, and its neighbours' rearranging adds noise to every energy. A molecule beside a gap, a step or an earlier loss may go much sooner. One that has made further bonds to the face or to its neighbours, which this layer leaves out, may go much later.", "These are calculated steps on ideal slabs, and no forecast of whether or where a film grows, even where the methods agree. A rule that we built on such steps called 22 of 50 published cases of selective deposition rightly (44%), where always saying “no selectivity” gets 25."], "doubts": ["Some of these results are doubtful; see the notes after them."], "binding": {"reference": "The binding counts from another form of the surface, 0.07 eV below the prepared one in r²SCAN+rVV10, which was met in this search, so that the surface's own rearrangement isn't taken for binding. “The surface alone” below is that form, whose levels and dipole can differ from the prepared one's.", "value": {"quantity": "adsorption energy, which is negative where it binds. With its sign turned it's the barrier to desorption, if none lies in the way of adsorption", "eV": {"r²SCAN+rVV10": -0.57, "optB88-vdW": -0.28, "rev-vdW-DF2": -0.4, "RPBE": 0.01}, "agreement": "The slab's 3 methods with dispersion agree on the sign, and span 0.29 eV, or 51% of r²SCAN+rVV10's value."}, "held_by": "2 bonds between its H and the face's Ru", "shortest_distances_Å": {"its H to the face's Ru": 1.7}, "its_most_stretched_bond": "H–H, by 28%", "states": {"the surface alone": {"bonded_neighbours_Å": {"Ru81": "9 Ru at 2.55 to 2.73"}, "bader_charges_e": {"Ru81": -0.01}, "work_function_eV": 2.97, "d_band_centres_from_the_fermi_level_eV": {"Ru81": -1.72}, "dipole_e_Å": 1.88}, "the free molecule": {"bonded_neighbours_Å": {"H161": "H162 0.74", "H162": "H161 0.74"}, "bader_charges_e": {"H161": 0.0, "H162": 0.0}, "homo_lumo_gap_eV": {"r²SCAN+rVV10": 10.91}}, "the bound molecule": {"bonded_neighbours_Å": {"Ru81": "H162 1.70, H161 1.71, 9 Ru at 2.60 to 2.75", "H161": "H162 0.95, Ru81 1.71", "H162": "H161 0.95, Ru81 1.70"}, "bader_charges_e": {"Ru81": 0.04, "H161": -0.03, "H162": -0.07, "sum over the atoms from the gas": -0.1}, "work_function_eV": 2.93, "dipole_e_Å": 1.91}}, "vibrations": {"method": "r²SCAN+rVV10, harmonic, with imaginary wavenumbers written as negative", "moving_atoms": "H2", "zero_point_energy_less_the_reactants_eV": 0.08, "wavenumbers_per_cm": [2152, 1844, 796, 491, 382, 66]}, "positions_Å": "Ru81 -2.72 3.12 12.33; H161 -3.00 2.46 13.88; H162 -2.60 3.30 14.03"}, "reactions": [{"sort": "the group's replacement by the co-reactant", "equation": "C₂H₅S* + H₂ → C₂H₆S + H*", "reacting_bonds": {"where_the_path's_search_began": "at a Ru atom bonded to nine Ru and one S, for the second molecule that was tried", "bonds_to_form": ["H162–S148"], "bonds_to_break": ["H161–H162"], "pairs_that_the_search_drew_together": ["H161–Ru95"], "bonds_free_to_break_or_stay": ["S148–Ru91", "S148–Ru95", "S148–Ru100"]}, "outcome": "One saddle was found on the path.", "reference": "Its energies count from another form of the surface, 0.07 eV below the prepared one in r²SCAN+rVV10.", "values": [{"quantity": "barrier, from the bound molecule to the highest saddle", "eV": {"r²SCAN+rVV10": 1.42, "optB88-vdW": 1.18, "rev-vdW-DF2": 1.27, "RPBE": 1.24}, "agreement": "The slab's 3 methods with dispersion span 0.24 eV, or 17% of r²SCAN+rVV10's value."}, {"quantity": "energy of the highest saddle, from the reactants apart", "eV": {"r²SCAN+rVV10": 0.85, "optB88-vdW": 0.9, "rev-vdW-DF2": 0.88, "RPBE": 1.25}, "agreement": "The slab's 3 methods with dispersion agree on the sign, and span 0.05 eV, or 6% of r²SCAN+rVV10's value. RPBE, without dispersion, has the same sign as r²SCAN+rVV10."}, {"quantity": "reaction energy with all the products on the surface, from the reactants apart", "eV": {"r²SCAN+rVV10": 0.75, "optB88-vdW": 0.79, "rev-vdW-DF2": 0.78, "RPBE": 1.2}, "agreement": "The slab's 3 methods with dispersion agree on the sign, and span 0.04 eV, or 5% of r²SCAN+rVV10's value. RPBE, without dispersion, has the same sign as r²SCAN+rVV10."}, {"quantity": "reaction energy with the by-product in the gas, from the reactants apart", "eV": {"r²SCAN+rVV10": 1.74, "optB88-vdW": 1.63, "rev-vdW-DF2": 1.59, "RPBE": 0.49}, "agreement": "The slab's 3 methods with dispersion agree on the sign, and span 0.15 eV, or 9% of r²SCAN+rVV10's value. RPBE, without dispersion, has the same sign as r²SCAN+rVV10."}, {"quantity": "desorption energy of the by-product, which includes the surface's relaxation afterwards, with no barrier searched for", "eV": {"r²SCAN+rVV10": 0.99, "optB88-vdW": 0.83, "rev-vdW-DF2": 0.81, "RPBE": -0.71}, "agreement": "The slab's 3 methods with dispersion agree on the sign, and span 0.18 eV, or 18% of r²SCAN+rVV10's value. RPBE, without dispersion, has the opposite sign to r²SCAN+rVV10."}], "notes": ["The search met a form of the surface 0.07 eV below the one that it began from, and energies count from the lower. A state that doesn't share that form may be too high by about as much."], "states": [{"state": "the path's start", "is": "a minimum", "energy_eV": -0.37, "lengths_Å": {"H162–S148": 3.15, "H161–H162": 0.92, "H161–Ru95": 1.71, "S148–Ru91": 2.31, "S148–Ru95": 3.57, "S148–Ru100": 2.37}, "other_bonds_since_the_reactants": "Ru95–H162 and Ru96–S148 formed"}, {"state": "the saddle", "is": "a saddle", "energy_eV": 0.85, "lengths_Å": {"H162–S148": 1.46, "H161–H162": 1.26, "H161–Ru95": 1.69, "S148–Ru91": 2.3, "S148–Ru95": 3.09, "S148–Ru100": 2.38}, "angles_deg": {"H161–H162–S148": 143, "Ru91–S148–H162": 98, "Ru95–S148–H162": 50, "Ru100–S148–H162": 98}, "imaginary_wavenumber_per_cm": 883, "bonded_neighbours_Å": {"Ru91": "S148 2.30, 9 Ru at 2.58 to 2.73", "Ru95": "H161 1.69, 9 Ru at 2.58 to 2.77", "Ru100": "S148 2.38, 9 Ru at 2.60 to 2.74", "S148": "H162 1.46, C147 1.86, Ru91 2.30, Ru100 2.38", "H161": "Ru95 1.69", "H162": "S148 1.46"}, "bader_charges_e": {"Ru91": 0.06, "Ru95": 0.06, "Ru100": 0.05, "S148": -0.26, "H161": -0.25, "H162": 0.16}, "work_function_eV": 2.95, "dipole_e_Å": 1.9}, {"state": "the path's end", "is": "a minimum", "energy_eV": 0.75, "lengths_Å": {"H162–S148": 1.36, "H161–H162": 1.84, "H161–Ru95": 1.63, "S148–Ru91": 2.29, "S148–Ru95": 3.12, "S148–Ru100": 2.38}, "bonded_neighbours_Å": {"Ru91": "S148 2.29, 9 Ru at 2.60 to 2.72", "Ru95": "H161 1.63, 9 Ru at 2.56 to 2.78", "Ru100": "S148 2.38, 9 Ru at 2.62 to 2.74", "S148": "H162 1.36, C147 1.86, Ru91 2.29, Ru100 2.38", "H161": "Ru95 1.63", "H162": "S148 1.36"}, "bader_charges_e": {"Ru91": 0.05, "Ru95": 0.06, "Ru100": 0.05, "S148": -0.09, "H161": -0.23, "H162": 0.0}, "work_function_eV": 2.94, "dipole_e_Å": 1.9}, {"state": "the surface after the step", "is": "a minimum", "lengths_Å": {"H161–Ru95": 1.87}, "bonded_neighbours_Å": {"Ru91": "H161 1.91, 9 Ru at 2.57 to 2.74", "Ru95": "H161 1.87, 9 Ru at 2.54 to 2.75", "Ru100": "H161 1.91, 9 Ru at 2.57 to 2.73", "H161": "Ru95 1.87, Ru91 1.91, Ru100 1.91"}, "bader_charges_e": {"Ru91": 0.03, "Ru95": 0.03, "Ru100": 0.03, "H161": -0.29}, "work_function_eV": 3.15, "dipole_e_Å": 1.73, "other_bonds_since_the_reactants": "Ru91–H161 and Ru100–H161 formed"}, {"state": "the leaving gas", "is": "a molecule of C₂H₆S", "lengths_Å": {"H162–S148": 1.34}, "bonded_neighbours_Å": {"S148": "H162 1.34, C147 1.82", "H162": "S148 1.34"}, "bader_charges_e": {"S148": 0.0, "H162": -0.06}, "homo_lumo_gap_eV": {"r²SCAN+rVV10": 5.42}}], "vibrations_at_its_top": {"method": "r²SCAN+rVV10, harmonic, with imaginary wavenumbers written as negative", "moving_atoms": "C2H7S", "zero_point_energy_less_the_reactants_eV": 0.05, "wavenumbers_per_cm": [3098, 3080, 3056, 3026, 2984, 1830, 1477, 1474, 1445, 1429, 1397, 1257, 1242, 1073, 1014, 985, 870, 767, 725, 587, 355, 343, 291, 241, 203, 141, 116, 89, 87, -890]}, "positions_Å": {"the saddle": "Ru91 8.09 7.79 12.31; Ru95 10.81 7.78 12.29; Ru100 9.42 10.12 12.34; C146 7.08 10.37 16.00; C147 7.64 8.99 15.78; S148 8.68 8.89 14.25; H149 6.54 10.41 16.95; H150 6.38 10.64 15.19; H151 7.87 11.11 16.01; H152 8.31 8.68 16.59; H153 6.86 8.23 15.64; H161 10.96 7.71 13.97; H162 9.92 8.17 14.52", "the surface after the step": "Ru91 8.10 7.82 12.32; Ru95 10.76 7.80 12.31; Ru100 9.41 10.10 12.32; H161 9.46 8.55 13.44"}}], "rates": {"about": "Rates are by transition-state theory, from each named method's energies on r²SCAN+rVV10's structures, with a value for each temperature. The spread is the range of the methods' logarithms. rev-vdW-DF2 and optB88-vdW are close kin, so their agreement shows little. Gases are ideal, with their translation, rigid rotation, symmetry number and spin. Calculated vibrations are r²SCAN+rVV10's harmonic ones, of the whole molecule and of the surface's light atoms that it engages. A small imaginary one counts as real, and any under 50 cm⁻¹ is raised to that. Every site is taken to cover 0.2 nm², to match the calculated one, to ignore its neighbours and to trap each molecule that strikes it while it's empty. Desorption follows from that by detailed balance. “At once” marks a constant over kT/h, about 10¹³ s⁻¹, where this theory fails and no spread is given. A reaction's rate is how fast an unreacted site is converted for good, if that were its only reaction. A layer's group that leaves as a molecule counts as lost only once it's in the gas. The rate includes the wait for a molecule, so it can't exceed the collisions, and methods that all reach that limit may still differ on the barrier. Tunnelling, other conformers and a weakly bound molecule's free gliding are left out, so the spread isn't the whole error. These are single steps on an ideal face, and not rates of growth.", "celsius": [150, 250, 350, 450], "gas_pressure_Pa": 10, "log10_collisions_with_a_site_per_second": [5.3, 5.2, 5.2, 5.1], "the_whole_molecule": {"vibrations": "calculated", "entropy_of_adsorption_J_per_mol_K_at_250_C_and_1_bar": -106, "desorption": {"log10_prefactor_per_second_at_250_C": 14.5, "arrhenius_activation_energy_eV_at_250_C": {"r²SCAN+rVV10": 0.52, "rev-vdW-DF2": 0.35, "optB88-vdW": 0.23}, "log10_rate_constant_per_second": {"r²SCAN+rVV10": [8.3, 9.5, 10.3, 10.9], "rev-vdW-DF2": [10.4, 11.2, 11.7, 12.1], "optB88-vdW": [11.7, 12.3, 12.6, 12.9], "spread": [3.4, 2.8, 2.3, 2.0]}}, "log10_share_of_sites_taken_if_it_did_not_react": {"r²SCAN+rVV10": [-3.1, -4.3, -5.1, -5.7], "rev-vdW-DF2": [-5.1, -5.9, -6.5, -6.9], "optB88-vdW": [-6.5, -7.1, -7.5, -7.7], "spread": [3.4, 2.8, 2.4, 2.0]}}, "reactions": [{"equation": "C₂H₅S* + H₂ → C₂H₆S + H*", "vibrations": "calculated", "over_its_transition_state_from_the_bound_molecule": {"log10_prefactor_per_second_at_250_C": 12.4, "arrhenius_activation_energy_eV_at_250_C": {"r²SCAN+rVV10": 1.39, "rev-vdW-DF2": 1.24, "optB88-vdW": 1.15}, "log10_rate_constant_per_second": {"r²SCAN+rVV10": [-4.1, -0.9, 1.2, 2.8], "rev-vdW-DF2": [-2.4, 0.5, 2.4, 3.8], "optB88-vdW": [-1.3, 1.3, 3.1, 4.4], "spread": [2.8, 2.2, 1.9, 1.6]}}, "log10_reverse_rate_constant_per_second": {"r²SCAN+rVV10": [12.7, 12.8, 12.9, 12.9], "rev-vdW-DF2": [12.9, 12.9, 13.0, 13.0], "optB88-vdW": [12.7, 12.7, 12.8, 12.9], "spread": [0.2, 0.2, 0.2, 0.1]}, "desorption_of_its_by_product": {"log10_prefactor_per_second_at_250_C": 17.7, "arrhenius_activation_energy_eV_at_250_C": {"r²SCAN+rVV10": 0.87, "rev-vdW-DF2": 0.69, "optB88-vdW": 0.71}, "log10_rate_constant_per_second": {"r²SCAN+rVV10": [7.3, 9.3, 10.6, 11.5], "rev-vdW-DF2": [9.5, 11.0, 12.1, 12.8], "optB88-vdW": [9.2, 10.8, 11.9, 12.7], "spread": [2.2, 1.7, 1.5, 1.3]}}, "log10_chance_that_a_colliding_molecule_reacts_before_it_leaves": {"r²SCAN+rVV10": [-17.9, -14.0, -11.4, -9.5], "rev-vdW-DF2": [-16.1, -12.6, -10.2, -8.7], "optB88-vdW": [-16.5, -12.9, -10.5, -8.9], "spread": [1.8, 1.4, 1.2, 0.8]}, "log10_rate_per_site_per_second": {"r²SCAN+rVV10": [-12.6, -8.8, -6.2, -4.4], "rev-vdW-DF2": [-10.9, -7.4, -5.0, -3.5], "optB88-vdW": [-11.3, -7.7, -5.3, -3.7], "spread": [1.7, 1.4, 1.2, 0.9]}}]}, "notes_on_the_results": {"doubts": ["The layer is crowded, in that its weakest molecule gains 0.5 eV less than a lone one in r²SCAN+rVV10. Any one molecule's loss can relieve that, so a fast loss may only thin the layer.", "The bound molecule has a bond far longer than in the gas (H–H, by 28%), so it's only loosely called whole."]}, "run_times": ["r²SCAN+rVV10 relaxation, with the learned potential PET-MAD choosing the steps, 8 runs (153 to 162 atoms): 190 to 1,890 s each on 16 vCPUs (AMD EPYC, Intel Xeon).", "r²SCAN+rVV10 single point, with a search for lower electronic states, 11 runs (153 to 162 atoms): 1,489 to 5,522 s each on 16 vCPUs (AMD EPYC, Intel Xeon).", "r²SCAN+rVV10 relaxation of a molecule in the DFT code, with the learned potential PET-MAD choosing the steps, 2 runs (2 to 9 atoms): 15 to 26 s each on 8 vCPUs (AMD EPYC, Intel Xeon).", "r²SCAN+rVV10 single point of a molecule in the DFT code, with a search for lower electronic states, 2 runs (2 to 9 atoms): 15 to 60 s each on 8 vCPUs (AMD EPYC, Intel Xeon).", "search for the step's paths with the learned potential PET-MAD and D3(BJ) (162 atoms): 6,409 s on 32 vCPUs (Intel Xeon).", "r²SCAN+rVV10 search for saddles and their ends in the DFT code, with the learned potential PET-MAD choosing the steps (162 atoms): 3,138 s on 16 vCPUs (Intel Xeon).", "anneals by molecular dynamics, and relaxations with a learned potential, and not DFT (153 atoms): 53 s on one shared H100.", "rev-vdW-DF2 single point of a molecule in the DFT code, with a search for lower electronic states, 2 runs (2 to 9 atoms): 9 to 38 s each on 8 vCPUs (AMD EPYC, Intel Xeon).", "optB88-vdW single point of a molecule in the DFT code, with a search for lower electronic states, 2 runs (2 to 9 atoms): 10 to 317 s each on 8 vCPUs (AMD EPYC, Intel Xeon).", "RPBE single point of a molecule in the DFT code, with a search for lower electronic states, 2 runs (2 to 9 atoms): 5 to 20 s each on 8 vCPUs (AMD EPYC, Intel Xeon).", "rev-vdW-DF2 single point, with a search for lower electronic states (160 atoms): 909 s on 16 vCPUs (AMD EPYC).", "optB88-vdW single point, with a search for lower electronic states (160 atoms): 1,573 s on 16 vCPUs (Intel Xeon).", "RPBE single point, with a search for lower electronic states (160 atoms): 778 s on 16 vCPUs (AMD EPYC).", "rev-vdW-DF2 single points on 4 structures in the DFT code, with a search for lower electronic states (162 atoms): 3,450 s on 16 vCPUs (Intel Xeon).", "optB88-vdW single points on 4 structures in the DFT code, with a search for lower electronic states (162 atoms): 4,176 s on 16 vCPUs (AMD EPYC).", "RPBE single points on 4 structures in the DFT code, with a search for lower electronic states (162 atoms): 4,512 s on 16 vCPUs (Intel Xeon).", "r²SCAN+rVV10 force constants by finite differences in the DFT code, 5 runs (153 to 162 atoms): 723 to 13,729 s each on 16 vCPUs (Intel Xeon).", "r²SCAN+rVV10 force constants by finite differences in the DFT code, 2 runs (2 to 9 atoms): 29 to 529 s each on 8 vCPUs (AMD EPYC, Intel Xeon)."]}